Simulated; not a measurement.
{"formula": "Sc6PtAl3", "space_group": "P2_1/m", "property": "magnetic ground state among collinear orders", "method": {"name": "r²SCAN", "program": "dft", "known_error": "On metals with no moment on V to Ni or in an f shell in our tests, it told rightly whether a magnet has a net moment or is an antiferromagnet in 4 of 7, gave moments to 7 of 18 that have no magnetic order, and made weak magnets' moments several times too large. Its competing phases and elements may have used any of our builds. Put on one zero, their energies agreed within 0.13 meV per atom in nine of ten, but about one magnetic run in fifty ended in another state."}, "notes": ["The moments are spins alone, and a site's is that within a sphere whose radius is about 0.4 of its atom's shortest bond.", "A label such as Sc1 counts that element's sites, in the structure's order.", "The values with spin–orbit coupling rest on a further run, with no atom moved and the spins started along c. All the others leave it out.", "The polarisation is averaged over about 0.1 eV."], "caution": "Some of these results are doubtful; see the notes after them.", "values": {"magnetic_order": "ferromagnetic", "kind_of_order_is_decided_in_this_method": false, "net_moment_μB_per_formula_unit": 1.43, "magnetisation_T": 0.083, "site_moments_μB": {"Sc1": 0.12, "Sc3": 0.36, "Sc4": 0.15, "Sc5": 0.09, "Sc6": 0.08, "Pt": 0.06}, "spin_polarisation_at_fermi_level_percent": 8, "with_spin_orbit": {"sizes_of_spin_moments_μB": {"Sc": {"from": 0.01, "to": 0.34}}, "net_spin_moment_μB_per_formula_unit": 1.33}, "without_it_on_the_same_k_points": {"sizes_of_spin_moments_μB": {"Sc": {"from": 0.01, "to": 0.34}}, "net_spin_moment_μB_per_formula_unit": 1.34}, "list_of_orders": [{"order": "parallel spins", "energy_meV_per_magnetic_atom": 0}, {"order": "spins opposed in all of the Sc4–Sc4 pairs at 6.80 Å", "energy_meV_per_magnetic_atom": 0.1}, {"order": "another order (0.3 μB on only half of the Sc)", "energy_meV_per_magnetic_atom": 5.1}, {"order": "no moments", "energy_meV_per_magnetic_atom": 18.5}]}, "structure": {"cell": {"a": 8.341, "b": 4.82, "c": 10.551, "beta": 109.37}, "sites": [["Sc", "2e", 0.0408, 0.25, 0.4195], ["Sc", "2e", 0.2609, 0.25, 0.0021], ["Sc", "2e", 0.3617, 0.25, 0.3381], ["Sc", "2e", 0.4019, 0.25, 0.6353], ["Sc", "2e", 0.6565, 0.25, 0.1929], ["Sc", "2e", 0.8309, 0.25, 0.834], ["Pt", "2e", 0.5513, 0.25, 0.9103], ["Al", "2e", 0.0996, 0.25, 0.7148], ["Al", "2e", 0.7292, 0.25, 0.5273], ["Al", "2e", 0.976, 0.25, 0.127]], "relaxed_in": "r²SCAN", "starting_structure": "a calculated one from the Alexandria database"}, "ground_state": {"method": "r²SCAN", "program": "dft", "energy_above_hull_meV_per_atom": 65}, "notes_on_the_results": {"notes": ["By their coarse meshes of k-points, the list's energies can be several meV off.", "The magnetic order is undecided, since the lowest states are too close to rank with confidence. One of them has opposed spins and no net moment, and the values are for another. DFT often gives a metal weak moments that the real one lacks, so this one's may not be real.", "This is the lowest state found from 23 collinear starts. The list's distances and energies, per magnetic atom, are from rougher runs with fewer k-points, on the structure relaxed from parallel spins. Most of the moment lies outside the spheres of the atoms that count as magnetic, so these energies aren't couplings between those atoms' spins. The atoms that count as magnetic here are 1/6 of the Sc."]}}